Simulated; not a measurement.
{"formula": "SrSnSb", "space_group": "P4/nmm", "property": "Bader charges", "method": {"name": "r²SCAN+rVV10, with Bader's analysis of the density", "program": "our DFT code", "known_error": "In our tests on over 100 crystals, our DFT code's and VASP's mean charges of an element differed by 0.01 e in the median, and by about 0.3 e at most, in perchlorates, where our DFT code's match a calculation with all the electrons."}, "notes": ["A Bader charge is not an oxidation state: in a salt it's usually smaller, and in an alloy it also counts how the atoms share the space.", "Our own script averages the atoms' charges, and gives any maximum of the density on a bond between two like atoms of a non-metal or metalloid to those atoms.", "Electrons between the atoms, as in an electride, count as an atom's unless the density has a maximum there.", "The values leave out spin–orbit coupling."], "structure": {"origin_choice": 2, "cell": {"a": 4.636, "c": 9.524}, "sites": [["Sr", "2c", 0.25, 0.25, 0.1824], ["Sn", "2c", 0.25, 0.25, 0.5411], ["Sb", "2c", 0.25, 0.25, 0.83]], "relaxed_in": "r²SCAN+rVV10", "starting_structure": "a calculated one from the Alexandria database"}, "values": {"mean_charges_e": {"Sr": 1.41, "Sn": -0.1, "Sb": -1.31}, "mean_basin_volumes_Å3": {"Sr": 20.6, "Sn": 35.0, "Sb": 46.8}}, "ground_state": {"method": "r²SCAN+rVV10", "program": "our DFT code", "energy_above_hull_meV_per_atom": 68, "magnetic_order": "none"}, "run_times": {"this_property": ["Our DFT code, r²SCAN+rVV10 single point with Bader charges (6 atoms, 432 k-points): 15 s on 4 vCPUs (AMD EPYC)."]}}